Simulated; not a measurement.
{"formula": "Ag2CdGeS4", "space_group": "Pmn2_1", "property": "vacancy", "of": {"defect": "Cd vacancy", "charge": 0}, "method": {"name": "r²SCAN supercell, relaxed in a fixed cell", "program": "dft", "known_error": "In 25 pure metals the vacancy's energy was 0.3 eV from the measured one on average and up to 1.1 eV off, and five vacancies other than O's in compounds with a gap were 0.2 to 1.1 eV too low; no alloy or metallic compound was checked, and of magnetic compounds only two oxides, whose O vacancies were 0.3 and 0.9 eV too high."}, "notes": ["Those differ slightly, which adds to the error of any difference between the runs, and can by itself fail a check.", "It is in a supercell of 64 atoms that repeats every 12.5 Å.", "In the compound the chemical potential of Cd is at most its element's, and wherever it is lower, the vacancy costs less by as much.", "A hybrid might put the form with bonded anions lowest, since a functional without exact exchange favours holes that are spread out. HSE with 34.5% exact exchange and spin–orbit coupling puts the Te–Te pair of CdTe's Cd vacancy 0.52 eV under the tetrahedral form (Kavanagh et al., arXiv:2103.00984).", "This functional tends to spread holes that may really be localised, with a distortion and a deep level, and no starting structure was made to localise a single one.", "Only the neutral defect was calculated, though in a crystal with a gap a charged one may cost less.", "The remaining notes are on the crystal's structure and ground state.", "r²SCAN puts Cu's and Ag's filled d levels too high, so such a compound's gap is typically 0.6 to 1.1 eV too narrow, and can close."], "caution": "Some of these results are doubtful; see the notes after them.", "values": {"formation_energy_with_its_atom_put_in_its_element_eV": 3.0, "the_same_with_no_atom_moved_eV": 3.48, "element_as": "hcp Cd (space group P6_3/mmc)", "change_of_net_moment_muB": 0.0}, "structure": {"cell": {"a": 7.79, "b": 7.096, "c": 6.656}, "sites": [["Ag", "4b", 0.242, 0.1725, 0], ["Cd", "2a", 0, 0.3583, 0.4812], ["Ge", "2a", 0, 0.6734, 0.9847], ["S", "2a", 0, 0.3809, 0.8657], ["S", "2a", 0, 0.68, 0.319], ["S", "4b", 0.2317, 0.8308, 0.8778]], "relaxed_in": "r²SCAN", "starting_structure": "a calculated one from the Materials Project"}, "ground_state": {"method": "r²SCAN", "program": "dft", "energy_above_hull_meV_per_atom": 0, "magnetic_order": "none"}, "notes_on_the_results": {"notes": ["Relaxing moves the nearest atoms: 4 S by 0.06 to 0.32 Å inwards. The distances that shorten by 0.4 Å or more, to under 3.6 Å, are 1 Ag–Ag from 3.77 to 3.33 Å and 1 Ag–Ag from 4.02 to 3.47 Å.", "The crystal's gap in r²SCAN is 1.08 eV, and the vacancy leaves 2.0 holes in the valence band or near it. Electrons or holes crowd the band of so small a cell, and an estimate of that, 0.18 eV, has been taken off the energy. Even so, the vacancy's energy can lie 0.5 eV from a lone one's.", "A learned potential (PET-OMat) gave DFT its first guess, and found no other low minimum by pushing the atoms around this vacancy. From the undistorted crystal, DFT reached the same energy. Four further starting structures for DFT had a new bond between two of the vacancy's anions. Those gave no clearly lower form. Also relaxed: the same site from a starting structure with bonded anions, 0.44 eV higher (its largest move is S's 1.10 Å and its shortest new contact is S–S at 2.09 Å); the same site from a starting structure with bonded anions, 1.42 eV higher (its largest move is S's 1.86 Å and its shortest new contact is S–S at 2.05 Å)."]}, "run_times": {"this_property": ["The learned potential PET-OMat, relaxations of a supercell with a vacancy (63 atoms, 1 defect position): 35 s on 16 vCPUs (Intel Xeon).", "r²SCAN relaxation in a fixed cell, 8 runs (4 k-points): from 33 s (64 atoms, 5 steps) to 99 s (63 atoms, spin-polarised, 7 steps) on 16 vCPUs (AMD EPYC), summing to 7.2 min.", "r²SCAN single point, 14 runs (63 atoms): from 26 s to 61 s (both of those: 4 k-points, spin-polarised) on 16 vCPUs (AMD EPYC), summing to 10 min.", "r²SCAN single point, 3 runs: from 12 s (16 atoms, 16 k-points) to 56 s (63 atoms, 4 k-points) on 4 vCPUs (AMD EPYC), summing to 93 s.", "r²SCAN single point (63 atoms, 4 k-points, spin-polarised): 4.5 min on 16 vCPUs (AMD EPYC).", "Together these used 6.1 vCPU-hours.", "Its runs, timed or not, include those on the perfect crystal, but not any shared ones behind its element's energy."]}}